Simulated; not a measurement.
{"formula": "SrCoOsO6", "space_group": "P312", "property": "band gap", "method": {"name": "HSE06, without phonons or spin–orbit coupling", "program": "dft", "known_error": "In our one test on a magnet of a 4d or 5d metal HSE06's gap was about 2 eV wider than the measured one, and in 44 magnetic insulators of 3d metals it missed by 0.7 eV on average."}, "notes": ["Whether the gap is direct is judged in the zone of the magnetic cell, which is twice as large as the crystal's primitive cell and folds its bands.", "If this gap lies between the filled and the empty d levels of Co, HSE06 may overstate it, since in pyrite it sets such levels over 1 eV farther apart than GW does (Zhang and Jiang, 2021, Front. Chem. 9, 747972).", "Spin–orbit coupling, which is left out, may change this gap.", "An atomic sphere holds only a third to three quarters of a 4d or 5d ion's spin.", "The remaining notes are on the crystal's structure and ground state.", "The magnetic orders were compared without spin–orbit coupling, which is strong on Os, and can change which is lowest.", "r²SCAN+U can choose the wrong magnetic order, or give one to a crystal that really has none."], "caution": "Some of these results are doubtful; see the notes after them.", "structure": {"cell": {"a": 5.05, "c": 5.308}, "sites": [["Sr", "1a", 0, 0, 0], ["Co", "1d", "1/3", "2/3", 0.5], ["Os", "1f", "2/3", "1/3", 0.5], ["O", "6l", -0.0002, 0.3869, 0.6972]], "relaxed_in": "r²SCAN+U (U = 2.3 eV on Co)", "starting_structure": "a calculated one from the Alexandria database"}, "values": {"band_gap_eV": 1.67, "gap_type": "indirect", "least_direct_gap_eV": 1.75, "band_gap_with_spin_orbit_eV": null, "sizes_of_the_largest_moments_within_atomic_spheres_μB": {"Os": 0.44}}, "ground_state": {"method": "r²SCAN+U", "program": "dft", "energy_above_hull_meV_per_atom": 20, "band_gap_eV": 0.61, "band_gap_with_spin_orbit_eV": 0.52, "magnetic_order": "antiferromagnetic"}, "notes_on_the_results": {"notes": ["HSE06 can hold up moments and open a false gap in a compound of a 4d or 5d metal that is really a metal, as many ruthenates and molybdates are.", "HSE06 with spin–orbit coupling isn't set up here for magnets. The change that the coupling makes in r²SCAN+U would leave a gap of 1.58 eV, but what it does to this partly filled shell there needn't hold in HSE06."]}, "run_times": {"this_property": ["HSE06 single point (18 atoms, 32 k-points, spin-polarised): 44 s on 16 vCPUs (AMD EPYC)."]}}